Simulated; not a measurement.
{"formula": "Cs4Zn3F10", "space_group": "Cmce", "property": "lattice thermal conductivity", "of": {"temperature_K": 300}, "method": {"name": "the phonons' Boltzmann equation with three-phonon, four-phonon and isotope scattering, and wave-like tunnelling between branches, on forces from r²SCAN", "program": "The DFT code, phono3py 4.13 and FourPhonon 1.3, with our own scripts for the force constants", "known_error": "In our tests near 300 K, some in PBEsol, crystals that were too anharmonic for this method or had imaginary modes came out at 0.3 to 4 times the measured value."}, "notes": ["An element's sites are numbered in the order in which the structure lists them.", "Wavevectors q are in the reciprocal axes of the conventional cell.", "The remaining notes are on the crystal's structure and ground state.", "The gap of a halide in r²SCAN is typically 25 to 35% too narrow, by our tests."], "caution": "Some of these results are doubtful; see the notes after them.", "values": {"conductivity_W_per_m_K": null}, "structure": {"cell": {"a": 6.199, "b": 14.524, "c": 13.796}, "sites": [["Cs", "8f", 0, 0.0446, 0.3612], ["Cs", "8f", 0, 0.2442, 0.1091], ["Zn", "4a", 0, 0, 0], ["Zn", "8f", 0, 0.1208, 0.8444], ["F", "8e", 0.25, 0.3873, 0.25], ["F", "8f", 0, 0.0247, 0.145], ["F", "8f", 0, 0.2467, 0.352], ["F", "16g", 0.2143, 0.0995, 0.9626]], "relaxed_in": "r²SCAN", "starting_structure": "a measured one from the Crystallography Open Database"}, "ground_state": {"method": "r²SCAN", "program": "dft", "energy_above_hull_meV_per_atom": 0, "magnetic_order": "none"}, "notes_on_the_results": {"notes": ["The conductivity isn't settled, since at 300 K the calculated widths of its phonons are on average 8.2% of their frequencies, and we trust this perturbation theory only up to 8%. The fitted force constants give no imaginary phonon.", "The solution itself came to 0.75 W/(m K), as a mean over directions. That and the figures below may be far off, and count as no values. In our tests, crystals that were too anharmonic mostly came out at 0.4 to 0.9 times their measured conductivities, but CuI at 4 times. The force constants were fitted to the forces in 44 randomly displaced supercells, with Born charges found by perturbation theory with r²SCAN.", "By direction, the solution came to 0.89 W/(m K) along a, 0.58 along b and 0.77 along c.", "The heat capacity is 2.08 MJ/(m³ K). In displacements as large as classical thermal motion's, the cubic forces are 28% of the harmonic ones. The strongest bonds set that figure, which says little of a loosely held atom. Over all the modes, most of which carry little heat, the phonons' widths are on average 8.2% of their frequencies. Four-phonon collisions make 18% of the scattering of those that carry the heat.", "Half of the heat is carried by phonons below 30 cm⁻¹, and nine tenths below 159, in a spectrum that reaches 478. Half is carried by free paths of over 10 nm, in modes that hold 0.58% of the heat capacity. Half is carried by phonons that are faster than 1.6 km/s, and half by those that live longer than 5.2 ps. These medians follow whichever modes still carry the heat, so more scattering can raise them.", "By frequency, in steps of 25 cm⁻¹ from zero, the shares of the heat are 40, 32, 12, 3, 2, 2, 1, 2, 1 and 1%, with 4% above 250. By branch, counted from the lowest at each wavevector, the first 6 carry 22, 23, 15, 4, 6 and 1%, and the other 96 together 29%.", "These are the 8 modes with the largest shares of the heat on this mesh of 162 wavevectors, each with its number of equivalent wavevectors, its frequency, speed and lifetime, and their joint share: branch 3 at q = (1/9, 0, 0), ×2, 21 cm⁻¹, 3.5 km/s, 23 ps, 7.0%; branch 1 at q = (0, 1/3, 0), ×2, 12 cm⁻¹, 1.6 km/s, 35 ps, 3.3%; branch 1 at q = (1/9, 0, 0), ×2, 10 cm⁻¹, 1.7 km/s, 43 ps, 3.2%; branch 2 at q = (1/9, 0, 0), ×2, 11 cm⁻¹, 1.8 km/s, 33 ps, 2.8%; branch 5 at q = (1/9, 0, 1/3), ×4, 34 cm⁻¹, 2.7 km/s, 6.2 ps, 2.8%; branch 3 at q = (0, 1/3, 0), ×2, 26 cm⁻¹, 3.2 km/s, 7.0 ps, 2.7%; branch 3 at q = (1/9, 1/3, 0), ×4, 32 cm⁻¹, 3.0 km/s, 5.1 ps, 2.7%; branch 2 at q = (1/9, 1/3, 0), ×4, 18 cm⁻¹, 1.8 km/s, 13 ps, 2.6%. The modes nearest Γ also stand for the longer waves that the mesh misses, so their shares, and those of the lowest frequencies, depend on the mesh. The four-phonon rates are sampled at random, so the lifetime and share of a mode that is scattered mostly that way can be far off.", "It would be 15% higher without four-phonon scattering, the same with one isotope of each element, and the same by relaxation times. Tunnelling between modes gives 41% of it, or 0.30 W/(m K), which is left out of the shares of the heat above. Our own correction for the longest sound waves, which phono3py's mesh samples poorly, gives 9% of the conductivity. In grains of 100 nm, whose walls scatter every phonon, it is 0.68 W/(m K), or 91% as much. That includes 0.30 W/(m K) of tunnelling, which was calculated again with the walls' scattering added to the modes' widths. Of the heat in those grains, tunnelling aside, half is carried below 33 cm⁻¹ and nine tenths below 187, and the lowest three branches carry 54%. With tunnelling, the conductivity within such a grain is 0.78 W/(m K) along a, 0.53 along b and 0.73 along c. Tunnelling isn't calculated again for the mean values without four-phonon scattering and with one isotope of each element, but is held at 0.30 W/(m K).", "By the fitted force constants, the lowest optical mode at Γ is 34 cm⁻¹, moving the atoms mostly along b, with 64% of its kinetic energy on Cs (33% on Cs2 and 32% on Cs1), 19% on F (10% on F4) and 17% on Zn (11% on Zn1); and the lowest mode of the waves that double the cell, at q = (0, 0, 1/2), is 20 cm⁻¹, moving the atoms mostly along b, with 60% of its kinetic energy on Cs (32% on Cs2 and 28% on Cs1), 20% on F and 20% on Zn (13% on Zn2). Under 40 cm⁻¹ the fit can be off by tens of cm⁻¹, and can hide a weak instability. A mode can be low because its atoms are heavy, so these shares needn't show which atom is held most loosely.", "At 300 K its phonons are strongly damped. Heat then also shifts their frequencies, which is left out, and can change the value by a third or more.", "A separate calculation of its harmonic spectrum, by frozen waves, found no imaginary mode at its own wavevectors."]}, "run_times": {"this_property": ["Drawing of randomly displaced supercells: 2 s on 4 vCPUs (AMD EPYC).", "r²SCAN single point, 46 runs: from 7 s (102 atoms, 2 k-points) to 52 s (170 atoms, 4 k-points) on 16 vCPUs, summing to 15 min.", "r²SCAN single point, 2 runs (102 atoms, 1 k-point): 21 to 29 s each on 4 vCPUs (AMD EPYC).", "r²SCAN DFPT permittivity and Born charges with their ground state (34 atoms, 16 k-points, further k-points of its own for the field's response): 28 s on 16 vCPUs (AMD EPYC).", "phono3py and FourPhonon, phonon Boltzmann transport with three-phonon scattering and randomly sampled four-phonon processes, after a fit of force constants to given forces (34 atoms, 162 three-phonon q-points): 10 min on 16 vCPUs (AMD EPYC).", "Together these used 7.0 vCPU-hours."]}}